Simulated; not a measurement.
{"property": "XPS core-level shifts at a defect", "host": "α-Al₂O₃", "formula": "Al2O3", "space_group": "R-3c", "defect": "Y on a site of Al next to an interstitial H", "symbol": "Y_Al–H_i(+1)", "charge": 1, "series": ["Core-level shifts of Y in α-Al₂O₃", "Core-level shifts of the host's atoms around a guest on a site of Al next to an interstitial H in α-Al₂O₃"], "method": "Every value is calculated by DFT, and not measured, in the plane-wave PAW program VASP 6.6.1. The cell has 190 sites, on a lattice from r²SCAN in our DFT code, with one mean-value k-point, a cutoff of 410 eV and the PAW files Al_GW, H, O and Y_sv. The start is the lowest state of this charge in an earlier search of many sites, shapes and spins, in r²SCAN and HSE06. Its relaxation is in the meta-GGA r²SCAN, as a closed shell. That state's bonds, charges and core levels are used to choose at most three atoms, within 5.5 Å of the defect. On that structure, r²SCAN, the screened hybrid HSE06 and the GGA PBEsol give each one's binding energy as the difference of two total energies (ΔSCF), without and with a whole core hole. Its electron leaves the cell, the valence electrons relax, and the atoms and the other core electrons are held. The hole has no spin, and there is no spin–orbit coupling. Such an energy holds a constant of the PAW file, so only its shift is given, from a reference in the same supercell. Our own code aligns each cell with the perfect one by its far atoms' core levels, and takes out the potential of a charged defect's images, as Kumagai and Oba's point charges (Phys. Rev. B 89, 195205) in the crystal's calculated static permittivity. Bader charges are from critic2, with the smooth valence density summed in the whole density's basins, so they can differ from all-electron ones. The warm-ups start from neutral atoms' density, which in a charged cell draws a harmless warning from VASP's mixer (BRMIX).", "definitions": "A positive shift is to a higher binding energy. It's that between two peaks of one sample, with one Fermi level, in the limit of few defects. A defect that moves the Fermi level also moves all the peaks together, which isn't counted. A charged defect's own potential is counted, with no screening by free carriers or by a nearby defect of the other sign. The initial-state part is from the Kohn–Sham core level in the ground state, and the screening part is the rest, which is negative where the electrons screen the hole better than at the reference. The final state is the one that an SCF with a closed shell reached, and there are no satellites, widths or intensities. Few atoms lie beside a dilute defect, so a shift doesn't show that its peak could be seen. A small v is a vacancy.", "lab_check": "This method missed its lab check, whose mark was a mean miss of 25%. On 36 shifts of a host's atom with one or two known bonds changed, r²SCAN's mean miss was 0.63 eV, or 56% of the measured shifts' mean size (59% in HSE06 and 52% in PBEsol). Of the 34 that were measured at 0.3 eV or more, it gave 33 the right sign and 1 almost no shift, but it gave the smaller shift of Si–H in silicon the wrong sign. All are lines of O, C, Si, Ge or As, so no metal's line was checked, and none was measured at a lone defect in a bulk crystal. They are of the same bond at a surface, at an interface or in a film, where its strain, screening and charge differ. Our shift was too large in 13 of the 14 where our defect was charged (mostly O–H), and too small in 15 of the 22 where it was neutral. On 6 shifts between two forms of a guest, mostly in heavily doped or implanted samples, r²SCAN's mean miss was 2.55 eV (89%), with every sign right. Most of that miss is from two shifts in SiO₂ between forms of opposite charge, which it made about 2.5 times too large.", "known_error": "In our tests in r²SCAN, a cell about twice as large moved 35 shifts at 16 charged defects by a mean 0.02 eV (1.5% of their mean size) and at most 0.08, and 12 shifts at 6 neutral ones by a mean 0.04 eV (6%) and at most 0.15, at a deep defect in silicon. A cutoff of 600 eV with harder PAW files for the light elements moved 20 shifts by a mean 0.01 eV (0.7%). Like atoms' core levels in the perfect cells differ by up to 0.04 eV, and mostly by under 0.01, so a shift of under 0.1 eV means little. Searching 61 defects again, with three times the random moves, found a lower state at 7 of their 183 stable charges (4%).", "notes": ["H has no core level.", "In our tests on a few gas molecules, the frozen core of this PAW file for Al put two Al 2p shifts a mean 0.15 eV (12%) off all-electron ΔSCF's in PySCF."], "lines": [{"line": "Y 3d", "atom": "Y2", "which": "the defect's own Y", "neighbours_in_r²SCAN": "7 O at 2.04 to 3.06 Å", "Bader_charge_in_r²SCAN_e": 2.18, "against": "the line of Y_Al(0) in the same crystal", "shift_eV": {"r²SCAN": 0.66, "HSE06": 0.66, "PBEsol": 0.64}, "agreement_between_methods": "The three methods agree on the sign. They span 0.02 eV, or 3% of their mean size.", "parts_in_r²SCAN_eV": {"initial_state": 0.65, "screening": 0.01}, "alignment_and_images_included_in_r²SCAN_eV": 0.35, "reference_sites_in_r²SCAN": [{"neighbours": "6 O at 2.06 to 2.29 Å", "Bader_charge_e": 2.17}], "shift_in_r²SCAN_in_a_cell_of_380_sites_eV": 0.65}, {"line": "O 1s", "atom": "O3", "which": "an O that is bonded to H, and is on or near a site of its own, 1.0 Å from the nearest part of the defect", "neighbours_in_r²SCAN": "1 H at 0.99 Å, 3 Al at 1.93 to 2.19 Å and 1 Y at 2.40 Å", "Bader_charge_in_r²SCAN_e": -1.55, "against": "the line of O in the perfect crystal", "shift_eV": {"r²SCAN": 2.36, "HSE06": 2.38, "PBEsol": 2.2}, "agreement_between_methods": "The three methods agree on the sign. They span 0.18 eV, or 8% of their mean size.", "parts_in_r²SCAN_eV": {"initial_state": 2.25, "screening": 0.11}, "alignment_and_images_included_in_r²SCAN_eV": 0.38, "reference_sites_in_r²SCAN": [{"neighbours": "4 Al at 1.86 to 1.97 Å", "Bader_charge_e": -1.67}], "shift_in_r²SCAN_in_a_cell_of_380_sites_eV": 2.34}, {"line": "Al 2p", "atom": "Al8", "which": "of the Al at and around the defect, the one with the largest initial-state shift, which is on or near a site of its own, 2.1 Å from the nearest part of the defect", "neighbours_in_r²SCAN": "6 O at 1.78 to 2.19 Å", "Bader_charge_in_r²SCAN_e": 2.5, "against": "the line of Al in the perfect crystal", "shift_eV": {"r²SCAN": 0.59, "HSE06": 0.6, "PBEsol": 0.57}, "agreement_between_methods": "The three methods agree on the sign. They span 0.03 eV, or 5% of their mean size.", "parts_in_r²SCAN_eV": {"initial_state": 0.6, "screening": -0.01}, "alignment_and_images_included_in_r²SCAN_eV": 0.38, "reference_sites_in_r²SCAN": [{"neighbours": "6 O at 1.86 to 1.97 Å", "Bader_charge_e": 2.51}], "shift_in_r²SCAN_in_a_cell_of_380_sites_eV": 0.59}], "structure_in_r²SCAN": {"shape": "One H lies between the sites, with 1 O at 0.99 Å. One Y lies 0.32 Å from a 6-fold site of Al, with 7 O at 2.04 to 3.06 Å. Those two atoms are 3.14 Å apart.", "largest_force_eV_per_Å": 0.01, "triplet_above_the_closed_shell_at_this_structure_and_k_point_eV": 7.44, "nearest_and_most_shifted_atoms": {"columns": "atom, x, y and z (Å from the defect's middle), Bader charge (e), and initial-state shift (eV; Al 2p, O 1s and Y 3d) from its own site in the perfect crystal, or for one of the defect's own atoms from its reference", "rows": ["H1 -0.131 0.932 -1.256 +0.66 –", "Y2 0.131 -0.932 1.256 +2.18 +0.65", "O3 -0.619 0.544 -0.484 -1.55 +2.25", "O4 0.954 0.442 -2.512 -1.66 +0.70", "O5 1.180 -2.595 1.812 -1.59 +0.10", "O6 -1.861 -1.022 1.790 -1.60 +0.15", "O7 0.976 0.860 1.841 -1.60 +0.20", "Al8 0.121 -1.074 -1.755 +2.50 +0.60", "O9 -1.561 1.718 -2.569 -1.67 +0.45", "Al10 0.147 2.016 0.573 +2.50 +0.50", "O11 1.598 -0.984 -0.471 -1.62 +0.30", "Al12 -2.375 0.459 -1.283 +2.51 +0.60", "O13 1.739 1.947 -0.383 -1.67 +0.43", "O14 -0.696 -2.217 -0.468 -1.63 +0.33", "Al15 0.090 1.833 -3.446 +2.51 +0.37", "O16 -0.823 3.230 -0.379 -1.67 +0.41", "O17 1.718 -0.826 3.872 -1.67 +0.48", "O18 -0.808 0.427 3.891 -1.68 +0.53", "O19 -1.344 1.827 1.780 -1.67 +0.55"]}, "references": {"Y_Al(0)": "One Y lies 0.32 Å from a 6-fold site of Al, with 6 O at 2.06 to 2.29 Å."}, "primitive_cell_Å": ["-4.7596 0.0000 0.0000", "2.3798 -4.1219 0.0000", "-2.3798 1.3740 4.3321"], "supercell_matrix": [[-2, -3, -1], [0, 2, -1], [3, 0, -1]], "nearest_image_Å": 12.7}, "run_times": ["r²SCAN relaxation in VASP, with core levels and a triplet's single point, 2 runs (190 to 191 atoms): 634 to 811 s each on 16 vCPUs (AMD EPYC).", "r²SCAN relaxation of the perfect cell in VASP, with core levels and Bader charges (190 atoms): 284 s on 16 vCPUs (AMD EPYC).", "r²SCAN single point in VASP, and its Bader charges in critic2, 3 runs (190 to 191 atoms): 213 to 294 s each on 16 vCPUs (AMD EPYC, Intel Xeon).", "r²SCAN single points without a core hole and with each, in VASP, from a semilocal warm-up, 4 runs (190 to 191 atoms): 305 to 1,026 s each on 16 vCPUs (AMD EPYC).", "HSE06 single point without a core hole, in VASP, from a semilocal warm-up, 3 runs (190 to 191 atoms): 874 to 1,076 s each on 16 vCPUs (AMD EPYC, Intel Xeon).", "HSE06 single point with a core hole, in VASP, from a semilocal warm-up, 6 runs (190 to 191 atoms): 910 to 1,561 s each on 16 vCPUs (AMD EPYC, Intel Xeon).", "PBEsol single points without a core hole and with each, in VASP, from a semilocal warm-up, 4 runs (190 to 191 atoms): 177 to 498 s each on 16 vCPUs (AMD EPYC, Intel Xeon).", "PBEsol single point without a core hole, in VASP, from a semilocal warm-up (190 atoms): 63 s on 16 vCPUs (Intel Xeon).", "r²SCAN relaxation in VASP, with core levels and a triplet's single point, 2 runs (380 to 381 atoms): 2,763 to 3,387 s each on 32 vCPUs (AMD EPYC).", "r²SCAN relaxation of the perfect cell in VASP, with core levels (380 atoms): 366 s on 32 vCPUs (Intel Xeon).", "r²SCAN single points without a core hole and with each, in VASP, from a semilocal warm-up, 4 runs (380 to 381 atoms): 511 to 2,735 s each on 32 vCPUs (AMD EPYC, Intel Xeon)."]}